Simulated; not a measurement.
{"formula": "CuHg2BS4", "space_group": "I-4", "property": "point defect", "of": {"defect": "Mg on Cu's site"}, "method": {"name": "r²SCAN supercell at one k-point, searched from several starting structures in PBEsol, corrected for its size, and set against HSE06's band edges", "program": "VASP 6.6.1, with our DFT code for the band edges and the permittivity, and pydefect 0.10.1 for the correction"}, "notes": ["Only the nearest neighbours are listed, so longer bonds may be left out.", "The remaining notes are on the crystal's structure and ground state.", "r²SCAN puts Cu's and Ag's filled d levels too high, so such a compound's gap is typically 0.6 to 1.1 eV too narrow, and can close."], "caution": "Some of these results are doubtful; see the notes after them.", "values": {"host_band_gap_eV": 1.25, "stable_charges": [1, 0], "further_charges_may_be_stable": true, "transition_levels": [{"charges": "+1/0", "above_valence_band_eV": 1.25, "below_conduction_band_eV": 0.01, "kind": "shallow donor"}], "formation_energy_with_fermi_level_at_valence_band_top_eV": {"+1": -0.25, "0": 0.99}, "formation_energy_with_fermi_level_in_mid_gap_eV": 0.37, "growth_for_these_energies": {"favours_the_defect": "most", "chemical_potentials_from_elements_at_0_K_eV": {"Mg": -2.87, "Cu": -0.29}, "in_equilibrium_with": ["the phases into which the crystal would decompose, in its place", "elemental Hg", "solid HgS from the Materials Project", "solid CuBS₂ from the Materials Project", "solid B₂S₃ from our own calculations", "solid MgS from the Materials Project"]}}, "structure": {"cell": {"a": 5.493, "c": 10.195}, "sites": [["Cu", "2a", 0, 0, 0], ["Hg", "2b", 0, 0, 0.5], ["Hg", "2c", 0, 0.5, 0.25], ["B", "2d", 0, 0.5, 0.75], ["S", "8g", 0.1786, 0.2794, 0.8638]], "relaxed_in": "r²SCAN", "starting_structure": "a calculated one from the Alexandria database"}, "ground_state": {"method": "r²SCAN", "program": "our DFT code", "energy_above_hull_meV_per_atom": 34, "magnetic_order": "none"}, "notes_on_the_results": {"notes": ["Charges from +1 to −1 were calculated, in a supercell of 48 atoms whose images lie 10.1 Å apart. There, at one mean-value k-point, away from Γ, VASP relaxed ten defect structures with PBEsol, and then, with r²SCAN, the best at each charge that the defect held. A relaxation stops, often at its first step in the second functional, once it is predicted to gain under 4 meV more in the first or 8 meV in the second, and that gain is counted. One that runs out of steps may have up to 50 meV left. The size correction (after Kumagai and Oba) uses a static permittivity of 17.2 to 19.8 by axis, from our DFT code's perturbation theory with r²SCAN. That functional gives this crystal a direct gap of only 0.44 eV, so the permittivity is a rough one, from a coarse k-mesh that avoids the points of high symmetry.", "Aligned by the mean electrostatic potential, HSE06's valence-band top lies 0.59 eV below r²SCAN's, and its conduction-band bottom 0.21 eV above r²SCAN's, whose gap is 0.45 eV with the supercell's settings. These values leave out spin–orbit coupling, which hardly changes the ground state's gap. Unless it is said below, a deep level stays put while those edges move, so its depth changes by that edge's shift.", "The level (+1/0) is shallow: no deeper state of its electron was found by a search that began in PBEsol, and a hydrogen-like model with a calculated band mass of 0.14 free-electron masses binds it by under 0.01 eV.", "At a charge of +1, it has 4 S at 2.41 Å, where Cu had 4 S at 2.29 Å.", "These energies put the crystal 34 meV per atom above its competing phases of other formulas, so it is taken as level with them, which narrows the chemical potentials' range or fixes them.", "At a charge of −1 the extra electrons spread widely from each of the search's usual starting structures that settled in PBEsol, whose conduction band lies too low. So four distorted starting structures were relaxed again at a k-point where that band lies 0.67 eV higher. None gave a settled structure with those electrons localised in the gap. A DX centre isn't ruled out.", "With the Fermi level less than 0.25 eV above the valence-band top its energy is below zero, so it would form until it had pushed the Fermi level back."], "on_the_method": {"known_error": "Twenty donors' levels were 0.15 eV from measured ones on average, but the seven deeper than 0.1 eV were 0.4 off and the worst 1.4; formation energies were 0.5 eV off for Schottky and Frenkel pairs, nearly all in halides, and a like calculation of neutral oxygen vacancies was 0.8 eV off."}}, "run_times": {"this_property": ["Our DFT code, HSE06 single point with band energies (8 atoms, 5×5×5 k-mesh, bands at 2 k-points): 1.9 min on 16 vCPUs (Intel Xeon).", "Our DFT code, r²SCAN single point with band energies (8 atoms, 128 k-points, bands at 4 k-points): 4 s on 4 vCPUs (AMD EPYC 9R45).", "Our DFT code, r²SCAN DFPT permittivity and Born charges with their ground state (8 atoms, 4×4×4 k-mesh): 3.5 min on 4 vCPUs (AMD EPYC 9R14).", "Our DFT code, r²SCAN DFPT Γ-point phonons with their ground state (8 atoms, 4×4×4 k-mesh): 15 min on 4 vCPUs (AMD EPYC 9R45).", "pydefect, finite-size charge corrections, 9 runs: 2 s each on 4 vCPUs (Intel Xeon), summing to 18 s.", "Its runs, timed or not, include those on the perfect crystal, and any on an element, but not those behind its hull of competing phases."]}}